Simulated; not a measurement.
{"formula": "La8Sb4AsTe3", "space_group": "R-3m", "property": "Bader charges", "method": {"name": "r²SCAN+rVV10, with Bader's analysis of the density", "program": "our DFT code", "known_error": "In our tests on over 100 crystals, our DFT code's and VASP's mean charges of an element differed by 0.01 e in the median, and by about 0.3 e at most, in perchlorates, where our DFT code's match a calculation with all the electrons."}, "notes": ["A Bader charge is not an oxidation state: in a salt it's usually smaller, and in an alloy it also counts how the atoms share the space.", "Our own script averages the atoms' charges, and gives any maximum of the density on a bond between two like atoms of a non-metal or metalloid to those atoms.", "Electrons between the atoms, as in an electride, count as an atom's unless the density has a maximum there.", "The values leave out spin–orbit coupling."], "values": {"mean_charges_e": {"La": 1.58, "Sb": -1.67, "As": -1.77, "Te": -1.38}, "mean_basin_volumes_Å3": {"La": 24.4, "Sb": 44.1, "As": 39.0, "Te": 43.0}}, "structure": {"cell": {"a": 9.149, "c": 22.332}, "sites": [["La", "6c", 0, 0, 0.2527], ["La", "18h", 0.1611, 0.8389, 0.5831], ["Sb", "3a", 0, 0, 0], ["Sb", "9e", 0.5, 0, 0], ["As", "3b", 0, 0, 0.5], ["Te", "9d", 0.5, 0, 0.5]], "relaxed_in": "r²SCAN+rVV10", "starting_structure": "a calculated one from the Alexandria database"}, "ground_state": {"method": "r²SCAN+rVV10", "program": "our DFT code", "energy_above_hull_meV_per_atom": 18, "magnetic_order": "none"}, "run_times": {"this_property": ["Our DFT code, r²SCAN+rVV10 single point with Bader charges (16 atoms, 432 k-points): 24 s on 16 vCPUs (AMD EPYC)."]}}